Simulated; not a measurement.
{"material": "amorphous In₅₂Sn₃₆Ge₁₂ oxide", "nominal_atomic_percent": {"Ge": 4.38, "In": 18.98, "O": 63.5, "Sn": 13.14}, "how_its_cells_were_made": "The learned potential PET-MAD-S 1.6 cooled 6 melts of about 99 atoms (starting temperature 3500 to 4100 K) at 78 to 91 K/ps, with its pressure corrected to DFT's, to 45% of their starting temperature, and then to 300 K in a few ps. VASP, in r²SCAN+rVV10 without spin, then relaxed each glass's atoms and volume at 0 K. Springs kept the hot anions from pairing. So fast a quench leaves more disorder than a real glass has, and the composition may really crystallise or unmix.", "cell": "Number 2 of 6. One cell's values scatter about the glass's.", "atoms_in_the_cell": {"Ge": 5, "In": 20, "O": 66, "Sn": 13}, "structure": {"method": "A learned potential's quench, last relaxed in r²SCAN+rVV10 by our DFT code.", "cubic_cell_side_angstrom": 11.025, "positions_angstrom": {"Ge": [[5.2, 5.19, 7.39], [10.51, 10.66, 3.68], [4.7, 8.65, 1.63], [2.7, 2.7, 0.32], [8.09, 6.0, 7.34]], "In": [[9.88, 10.22, 7.74], [3.76, 8.32, 6.03], [2.98, 2.09, 8.08], [0.01, 2.76, 2.94], [7.51, 10.41, 2.25], [8.94, 5.45, 4.61], [2.32, 9.76, 9.08], [6.37, 2.33, 7.32], [10.6, 7.13, 8.96], [5.26, 0.4, 10.58], [1.72, 8.74, 1.4], [9.47, 7.68, 2.53], [6.36, 5.9, 2.37], [1.57, 0.32, 5.76], [0.26, 7.73, 5.64], [2.76, 0.64, 2.51], [7.8, 7.63, 10.62], [3.87, 3.37, 4.67], [4.74, 7.74, 9.77], [7.55, 8.55, 5.19]], "O": [[3.13, 8.08, 8.07], [0.34, 9.73, 4.96], [10.55, 3.54, 4.97], [1.75, 2.03, 9.88], [4.72, 7.45, 2.98], [4.52, 10.02, 9.15], [10.48, 5.28, 10.27], [8.56, 6.31, 1.16], [6.7, 2.02, 10.91], [3.8, 6.01, 6.53], [2.13, 0.23, 7.74], [11.01, 7.63, 1.01], [10.51, 0.79, 6.48], [5.7, 8.79, 6.34], [10.55, 6.65, 4.03], [1.73, 4.24, 10.89], [0.78, 6.04, 6.97], [2.14, 4.61, 4.49], [9.03, 9.54, 3.71], [1.5, 6.79, 9.81], [9.04, 2.87, 2.0], [2.16, 4.14, 8.11], [2.29, 7.55, 4.81], [7.69, 7.02, 3.69], [4.92, 3.62, 6.48], [3.27, 9.65, 2.47], [8.06, 9.84, 6.86], [7.06, 10.9, 9.46], [0.07, 10.12, 2.05], [5.7, 10.05, 1.16], [9.58, 1.16, 3.71], [5.89, 7.37, 0.7], [8.7, 4.54, 6.54], [10.87, 3.33, 7.66], [6.25, 9.61, 3.87], [3.53, 1.06, 0.56], [7.47, 4.37, 3.57], [6.47, 6.19, 6.69], [7.72, 2.24, 5.53], [3.44, 10.28, 5.32], [0.27, 8.66, 7.59], [8.82, 0.4, 0.81], [4.63, 4.89, 3.43], [8.53, 8.93, 1.11], [3.53, 8.43, 0.24], [6.91, 4.63, 0.51], [10.08, 0.28, 9.51], [4.4, 5.72, 9.03], [5.67, 0.5, 6.65], [8.61, 6.27, 8.95], [8.25, 2.01, 8.14], [6.57, 8.12, 8.98], [6.54, 1.04, 3.19], [10.77, 4.66, 1.88], [2.26, 6.6, 1.89], [4.15, 3.71, 0.43], [1.85, 2.48, 1.89], [4.83, 2.11, 9.01], [8.94, 7.16, 6.24], [1.1, 9.8, 10.69], [6.42, 4.25, 8.49], [1.04, 0.87, 3.77], [4.08, 1.48, 3.94], [9.62, 2.94, 10.43], [2.3, 2.43, 6.06], [9.47, 8.71, 9.7]], "Sn": [[2.52, 6.13, 8.2], [9.0, 4.42, 0.72], [5.23, 0.02, 4.74], [0.35, 3.51, 9.57], [6.31, 9.88, 7.91], [10.13, 9.99, 0.14], [8.41, 1.31, 10.06], [9.43, 2.47, 6.54], [0.87, 5.84, 0.68], [7.87, 2.4, 3.53], [5.7, 3.65, 10.29], [1.11, 4.13, 6.2], [3.14, 6.22, 3.6]]}}, "density": {"method": "The volume that VASP's r²SCAN+rVV10 gave after the learned potential's quench.", "known_error": "It was 4% from the measured density (root mean square) in 45 oxide glasses and dense films.", "g_per_cm3": 6.52}, "thermal_conductivity": {"method": "Calculated by the harmonic theory of Allen and Feldman, in r²SCAN+rVV10 without spin, by our plane-wave PAW DFT code. That relaxed the cell's atoms again at its volume, to 0.003 eV/Å, and found its force constants by perturbation theory, at 500 eV and Γ. They were interpolated to 4×4×4 wavevectors, with the long-ranged forces of the Born charges. A mode's diffusivity sums its couplings to the others by the heat flux, and we gave that sum's delta function a Gaussian's standard deviation of 1 meV, which is four spacings of the lower half of the modes. The modes have Bose–Einstein statistics, and the structure is frozen at every temperature. Anharmonicity, the long free paths of sound waves, any electrons' heat and a film's interfaces are left out.", "known_error": "It usually reads low, and it failed its check on films. For about 55 bulk oxide glasses at room temperature, it gave a median 0.8 of the measured value, and 0.65 to 1.1 for eight in ten. About a quarter of those were measured as diffusivities, which we multiplied by our own heat capacities. For 19 oxide and nitride films the median was 0.8 too, but that range was 0.5 to 1.6, and it predicted the changes between one laboratory's films no better than assuming none. In–Zn and In–Ga–Zn oxides read 0.45 to 0.75, and no oxide of Hf or Zr could be checked. Other temperatures are nearly unchecked, and the cold values can be much lower still, as Si₃N₄'s was at 100 K.", "at_300_k_w_per_m_k": 0.768, "along_x_y_and_z_at_300_k_w_per_m_k": [0.8, 0.779, 0.726], "by_temperature_w_per_m_k": {"100 K": 0.423, "150 K": 0.559, "200 K": 0.655, "250 K": 0.721, "300 K": 0.768, "400 K": 0.825, "500 K": 0.856, "600 K": 0.875}}, "dielectric_response": {"method": "Perturbation theory in r²SCAN+rVV10 by our DFT code, on a shifted 2×2×2 mesh, with the ions' part from the harmonic modes at Γ. One soft mode can dominate that part in a cell.", "known_error": "These weren't themselves checked against measurements. In 356 oxide cells both constants were a median 2% above those of a method in VASP, whose static constant erred by about 25% against measured oxides. That one was 1.6 to 1.8 times too high for five of nine films with much La or Zr, and only 0.4 to 0.6 of the four highest measured constants, those of Nb₂O₅, SrTa₂O₆, LaLuO₃ and a bismuth borate.", "electronic_dielectric_constant": 4.23, "static_dielectric_constant": 13.9, "mean_born_charges_e": {"Ge": 3.66, "In": 3.33, "O": -2.08, "Sn": 4.02}}, "run_times": ["r²SCAN+rVV10 relaxation, perturbation theory with a field and Allen–Feldman sums in our DFT code (104 atoms): 727 s on 16 vCPUs (AMD EPYC)."]}